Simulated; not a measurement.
{"formula": "Zn4Se3S", "space_group": "P-43m", "property": "point defect", "of": {"defect": "F on S's site"}, "method": {"name": "HSE06 supercell at one k-point, with the atoms relaxed from where r²SCAN left them after a search in PBEsol, and corrected for its size, with r²SCAN's changes of energy in a larger supercell of 96 atoms", "program": "VASP 6.6.1, with our DFT code for the band gap and the permittivities, and pydefect 0.10.1 for the correction", "known_error": "Twenty donors' levels were 0.13 eV from measured ones on average, but the eight deeper than 0.1 eV were 0.3 off and the worst 1.2; those tests had no larger supercell and no relaxation in the hybrid."}, "notes": ["Charges from +1 to −1 were calculated, in a supercell of 48 atoms whose images lie 9.7 Å apart. There, at one mean-value k-point, away from Γ, VASP relaxed nine defect structures with PBEsol, and then, with r²SCAN, the best at each charge that the defect held. A relaxation stops, often at its first step in the second functional, once it is predicted to gain under 4 meV more in the first or 8 meV in the second, and that gain is counted. One that runs out of steps may have up to 50 meV left. The size correction (after Kumagai and Oba) uses a static permittivity of 9.3.", "Only the nearest neighbours are listed, so longer bonds may be left out.", "The remaining notes are on the crystal's structure and ground state.", "The gap in r²SCAN is typically 20 to 30% too narrow, by our tests."], "caution": "Some of these results are doubtful; see the notes after them.", "values": {"host_band_gap_eV": 2.58, "stable_charges": [1, -1], "transition_levels": [{"charges": "+1/-1", "above_valence_band_eV": 2.22, "below_conduction_band_eV": 0.37}]}, "structure": {"cell": {"a": 5.597}, "sites": [["Zn", "4e", 0.2436, 0.2436, 0.2436], ["Se", "3c", 0, 0.5, 0.5], ["S", "1a", 0, 0, 0]], "relaxed_in": "r²SCAN", "starting_structure": "an ordered model of a disordered alloy, made by putting other elements into a structure from the Materials Project or the Crystallography Open Database and relaxing it with the learned potential PET-OMat"}, "ground_state": {"method": "r²SCAN", "program": "our DFT code", "energy_above_hull_meV_per_atom": 7, "magnetic_order": "none"}, "notes_on_the_results": {"notes": ["VASP then relaxed the perfect cell and four of the defect's structures in HSE06, on the same lattice. The perfect cell's atoms hardly moved. The valence-band top is the perfect cell's highest level, moved by r²SCAN's step from its k-point to the true top, and the gap of 2.6 eV is HSE06's by our DFT code.", "With r²SCAN, VASP also relaxed the states that are stable or nearly so in a larger supercell, of 96 atoms whose images lie 13.7 Å apart, and corrected them likewise. That changed their energies by +0.01 eV at +1, −0.02 eV at 0 and −0.03 eV at −1. HSE06 wasn't run in that cell, and its energies at those charges are given the same changes.", "As the Fermi level rises through the gap, the defect's charge goes from +1 to −1. (+1/−1) lies 2.22 eV above the valence-band top and 0.37 eV below the conduction-band bottom. It takes more than one electron at once (negative U), and there the charge 0 lies 0.34 eV higher by a hydrogen-like estimate.", "Counting from the valence-band top, the study from r²SCAN's energies, in the same gap, has (+1/−1) at 2.10 eV.", "At a charge of +1, it has 2 Zn at 2.02 Å, where S had 4 Zn at 2.36 Å, and lies 0.6 Å off the site. At a charge of −1, it has 2 Zn at 1.99 Å, where S had 4 Zn at 2.36 Å, and lies 1.2 Å off the site, and 2 Zn atoms have moved 0.7 Å towards the defect's site.", "The defect's own relaxation in HSE06 gained 0.01 eV at +1, 0.02 eV at 0 and 0.01 eV at −1.", "HSE06 often makes so wide a gap too narrow, by a few tenths of an eV or, in the widest, by over 2 eV, so levels may lie further from one edge or both than is given, and one just inside the true gap may be missed."]}, "run_times": {"this_property": ["Our DFT code, r²SCAN single point (8 atoms, 54 k-points): 5 s on 4 vCPUs (AMD EPYC).", "Our DFT code, HSE06 single point (8 atoms, 54 k-points): 9 s on 16 vCPUs (AMD EPYC).", "Our DFT code, r²SCAN single point with band energies (8 atoms, 108 k-points, bands at 4 k-points): 7 s on 4 vCPUs (AMD EPYC).", "Our DFT code, r²SCAN DFPT Γ-point phonons, permittivity and Born charges with their ground state (8 atoms, 5×5×5 k-mesh, 5×5×5 k-mesh for the density and further k-points of its own for the field's response): 20 s on 16 vCPUs (AMD EPYC).", "pydefect, finite-size charge corrections, 15 runs: 2 to 3 s each on 4 vCPUs (AMD EPYC), summing to 31 s.", "Its runs, timed or not, include those on the perfect crystal, and the semilocal search for the defect's structures."]}}